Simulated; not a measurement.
{"formula": "Sr6La2Al5Ta3O24", "space_group": "R-3m", "property": "effective masses", "method": {"name": "r²SCAN without spin–orbit coupling or phonons, as the bare bands' conductivity masses, averaged over each edge's carriers at 300 K", "program": "The DFT code and BoltzTraP2 26.3.1", "known_error": "In our tests against HSE06 with spin–orbit coupling, r²SCAN's mean masses were 8% off for the electrons of 12 semiconductors and 13% off for the holes of nine, which were mostly too light."}, "notes": ["A carrier's mass is the harmonic mean over directions.", "The distance to the next band is the least at one k-point, among the states within 0.1 eV of the edge.", "Spin–orbit coupling on its heavy atoms can change the masses markedly.", "Values are capped at 50 mₑ. A heavier mass is only rough, and the interpolation's noise can make it far too light.", "The calculated cell is nearly 4 copies of a smaller one. That folds the bands, so the next band can be the same one, brought from another wavevector.", "The remaining notes are on the crystal's structure and ground state.", "In a wide-gap oxide of Ti, V, Nb, Ta, Mo or W, the gap in r²SCAN is typically 0 to 15% below the measured edge of absorption, by our tests."], "structure": {"cell": {"a": 5.466, "c": 53.711}, "sites": [["Sr", "6c", 0, 0, 0.06], ["Sr", "6c", 0, 0, 0.1877], ["Sr", "6c", 0, 0, 0.437], ["La", "6c", 0, 0, 0.3145], ["Al", "3a", 0, 0, 0], ["Al", "6c", 0, 0, 0.1246], ["Al", "6c", 0, 0, 0.3737], ["Ta", "3b", 0, 0, 0.5], ["Ta", "6c", 0, 0, 0.2504], ["O", "18h", 0.1636, 0.8364, 0.1453], ["O", "18h", 0.1645, 0.8355, 0.6467], ["O", "18h", 0.1637, 0.8363, 0.8959], ["O", "18h", 0.1647, 0.8353, 0.3944]], "relaxed_in": "r²SCAN", "starting_structure": "a calculated one from the Materials Project"}, "values": {"electron_mass_mₑ": 1.5, "electron_masses_by_direction_mₑ": {"in the ab plane": 1.2, "along c": 2.8}, "electron_density_of_states_mass_mₑ": 2.4, "effective_density_of_conduction_states_at_300_K_per_cm3": 9.4e+19, "distance_to_the_next_conduction_band_eV": 0.0, "hole_mass_mₑ": 2.8, "hole_masses_by_direction_mₑ": {"in the ab plane": 1.9, "along c": "over 50"}, "hole_density_of_states_mass_mₑ": 3.2, "effective_density_of_valence_states_at_300_K_per_cm3": 1.4e+20, "distance_to_the_next_valence_band_eV": 0.04}, "ground_state": {"method": "r²SCAN", "program": "dft", "energy_above_hull_meV_per_atom": 9, "magnetic_order": "none"}, "notes_on_the_results": {"notes": ["Two bands meet at the conduction bottom, to within 5 meV.", "Holes: 1.88 mₑ in the ab plane and 59 along c, with a harmonic mean of 2.77. Their density-of-states mass, with all bands and valleys, is 3.22 mₑ. At the edge's own wavevector, the next band lies 0.10 eV lower. Among the states within 0.1 eV of the edge, that vertical distance falls to about 0.04 eV."]}, "run_times": {"this_property": ["r²SCAN single point with band energies, 6 runs (40 atoms, 25 k-points): from 13 s (bands at 20 k-points) to 1.7 min (bands at 320 k-points) on 16 vCPUs (AMD EPYC), summing to 5.0 min.", "BoltzTraP2, band interpolation and Boltzmann transport (40 atoms, 16 bands, 466 irreducible k-points): 13 s on 4 vCPUs (AMD EPYC).", "Together these used 81 vCPU-minutes."]}}